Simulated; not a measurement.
{"formula": "FrCuNpSe3", "space_group": "Cmcm", "property": "magnetic ground state among collinear orders", "method": {"name": "r²SCAN+rVV10", "program": "dft", "known_error": "On compounds of Ce, Yb and the actinides in our tests, it told rightly whether a magnet has a net moment or is an antiferromagnet in 29 of 41, and gave moments to 30 of 43 that have no magnetic order."}, "notes": ["The moments are spins alone, and a site's is that within a sphere whose radius is about 0.4 of its atom's shortest bond.", "A label such as Se2 counts that element's sites, in the structure's order.", "The values with spin–orbit coupling rest on a further run, with no atom moved and the spins started along c. All the others leave it out. A small change in an actinide's spin doesn't show that the coupling matters little.", "Nearly all the compounds of Fr from which the hull is built are copies of like elements' compounds, so a missing competing phase is likelier than usual.", "A partly filled 5f shell has several states in r²SCAN, and a calculation can end in one that is up to 0.1 eV per atom above the lowest, with another gap and another ranking of the magnetic orders.", "The moments on neptunium are the spins alone, without the orbital moment, which opposes the spin and is usually as large or larger. The real moments on neptunium, and their order, may be quite different, or they may vanish.", "The fillings of the 5f orbitals in these states weren't compared, so some of the difference between them may not be a coupling of the spins.", "r²SCAN puts the filled 5f levels of neptunium too high and the empty ones too low, so the real gap may be much wider than r²SCAN's."], "caution": "Some of these results are doubtful; see the notes after them.", "values": {"magnetic_order": "antiferromagnetic", "kind_of_order_is_decided_in_this_method": true, "net_moment_μB_per_formula_unit": 0.0, "site_moments_μB": {"Np": [3.08, -3.08], "Se2": [0.05, -0.05]}, "with_spin_orbit": {"sizes_of_spin_moments_μB": {"Np": 2.91}}, "without_it_on_the_same_k_points": {"sizes_of_spin_moments_μB": {"Np": 3.08}}, "list_of_orders": [{"order": "spins opposed in none of the Np–Np pairs at 4.12 Å, half at 5.37 Å and none at 8.27 Å", "energy_meV_per_magnetic_atom": -151}, {"order": "spins opposed in none of the Np–Np pairs at 4.12 Å, all at 5.37 Å and all at 8.27 Å", "energy_meV_per_magnetic_atom": -148}, {"order": "the ground state's order (spins opposed in none of the Np–Np pairs at 4.12 Å, all at 5.37 Å and none at 8.27 Å)", "energy_meV_per_magnetic_atom": -147}, {"order": "spins opposed in all of the Np–Np pairs at 4.12 Å, none at 5.37 Å and half at 8.27 Å", "energy_meV_per_magnetic_atom": -143}, {"order": "parallel spins", "energy_meV_per_magnetic_atom": 0}]}, "structure": {"cell": {"a": 4.129, "b": 16.037, "c": 10.698}, "sites": [["Fr", "4c", 0, 0.2588, 0.25], ["Cu", "4c", 0, 0.5344, 0.25], ["Np", "4a", 0, 0, 0], ["Se", "4c", 0, 0.9469, 0.25], ["Se", "8f", 0, 0.3849, 0.5587]], "relaxed_in": "r²SCAN+rVV10", "starting_structure": "a guess, made by putting other elements into another crystal's structure, with its cell estimated from like compounds, by learned potentials and a fit to DFT's volumes"}, "ground_state": {"method": "r²SCAN+rVV10", "program": "dft", "energy_above_hull_meV_per_atom": 0}, "notes_on_the_results": {"notes": ["By their coarse meshes of k-points, the list's energies can be several meV off.", "Spins are parallel out to 4.13 Å, and opposed in all of the Np–Np pairs at 5.35 Å and in all at 6.76 Å. The spins form alternating (001) layers, 5.3 Å apart. The pairs that Se bridges at over 140° are Np–Se–Np at 5.35 Å (145°), all opposed.", "This is the lowest state found from nine collinear starts. The list's distances and energies, per Np, are from rougher runs with fewer k-points, on the structure relaxed from parallel spins. With the two compared states relaxed and with the full k-points, this state lies 140 meV per Np below parallel spins. The order that is lowest in the list ends 152 meV per Np above this one. The list leaves out further states, from −142 up."]}}